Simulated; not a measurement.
{"formula": "CaGe2VO7", "space_group": "C2", "property": "piezoelectric response", "method": {"name": "r²SCAN+U (U = 1 eV on V), from the Berry phases and stresses of strained cells, the Born charges and the vibrations at Γ, at 0 K, with those charges from Berry phases, and with the electronic permittivity in HSE06, in its magnetic order", "program": "dft", "known_error": "In our tests of r²SCAN on three crystals like wurtzite, d₃₃ was 2 to 20% from the measured one, and a soft crystal's coefficients, or those whose electrons' and atoms' parts largely cancel, can be much further off; none of those tests was on a magnet."}, "notes": ["Perturbation theory here doesn't take r²SCAN with spin, so the electronic permittivity, on which k² and g rest in part, is HSE06's. In our tests HSE06's electronic permittivity was 5% below the measured one in MnO, and 7 to 25% below PBEsol+U's in four oxides.", "The coefficients are the independent ones of one domain, in Voigt's notation, with x along a and y in the plane of a and b. e is for a held strain, and d for a free crystal. Both change sign in the inverted crystal.", "The remaining notes are on the crystal's structure and ground state.", "r²SCAN+U can choose the wrong magnetic order, or give one to a crystal that really has none.", "A U can give moments to a compound with one d electron that really has none, as it does the metal SrVO₃, and VO₂, whose ions really pair."], "values": {"largest_longitudinal_e_C_per_m2": 1.67, "largest_longitudinal_d_pC_per_N": 20.0, "largest_shear_d_pC_per_N": 46.7, "size_of_hydrostatic_d_pC_per_N": 3.8, "largest_longitudinal_g_mV_m_per_N": 101, "largest_thickness_coupling_k2_percent": 9.2, "largest_shear_thickness_coupling_k2_percent": 28.7, "largest_clamped_film_e31f_C_per_m2": 2.48, "largest_harvesting_figure_GPa": 26.8, "e_C_per_m2": {"e14": 1.25, "e16": 0.11, "e21": -0.1, "e22": -0.48, "e23": -0.58, "e25": 0.25, "e34": -1.36, "e36": 0.29}, "d_pC_per_N": {"d14": 28.5, "d16": -7.6, "d21": 2.0, "d22": -3.5, "d23": -2.3, "d25": 4.9, "d34": -34.1, "d36": 16.0}, "elastic_constants_GPa": {"C11": 255, "C12": 103, "C13": 116, "C22": 169, "C23": 110, "C33": 222, "C44": 49.2, "C55": 81.0, "C66": 60.9, "C15": 3.5, "C25": 32.3, "C35": 16.6, "C46": 19.9}}, "structure": {"cell": {"a": 6.785, "b": 8.43, "c": 4.732, "beta": 99.27}, "sites": [["Ca", "2a", 0, 0, 0], ["Ge", "4c", 0.2238, 0.274, 0.4265], ["V", "2a", 0, 0.5997, 0], ["O", "2b", 0, 0.1833, 0.5], ["O", "4c", 0.1105, 0.7839, 0.257], ["O", "4c", 0.177, 0.4488, 0.2334], ["O", "4c", 0.2104, 0.6221, 0.7995]], "relaxed_in": "r²SCAN+U (U = 1 eV on V)", "starting_structure": "a calculated one from the Alexandria database"}, "ground_state": {"method": "r²SCAN+U", "program": "dft", "energy_above_hull_meV_per_atom": 63, "magnetic_order": "ferromagnetic"}, "notes_on_the_results": {"notes": ["The longitudinal e is largest in size along (x, y, z) = (−0.31, 0.61, 0.72), at −1.67 C/m². Of that, +0.03 comes from the electrons with the atoms held, and −1.70 from the atoms' shifts.", "A plate's most nearly longitudinal thickness vibration has a coupling k² of up to 9.2%, with the plate's normal along (x, y, z) = (−0.29, 0.71, 0.64). Along it, the static permittivity with the cell held is 16.5, and the stiffness against stretching is 174 GPa. A shear thickness vibration's k² is up to 28.7%, with the normal along (x, y, z) = (−0.41, 0.00, 0.91). Its motion is along (x, y, z) = (0.00, 1.00, 0.00), with an e of 1.69 C/m² in size and a stiffness at zero field of 36.4 GPa. The static permittivity along that normal is 22.1.", "In a film that its substrate holds in the plane, the transverse coefficient e₃₁,f, which is the charge on its faces for a stretch in the plane, is up to 2.48 C/m² in size, with the film's normal along (x, y, z) = (−0.64, 0.37, 0.67). With that normal, e₃₁,f is +2.48 C/m² for a stretch along (x, y, z) = (−0.27, 0.71, −0.65), against +0.28 for one across that. Of the +2.48, −0.17 comes from the electrons with the atoms held, and +2.65 from the atoms' shifts. The harvesting figure e₃₁,f²/ε is up to 26.8 GPa, with the normal along (x, y, z) = (−0.58, 0.45, 0.68), where e₃₁,f is 2.43 C/m² in size and the film's relative permittivity is 24.9.", "In size, the largest longitudinal d is 20.0 pC/N, along (x, y, z) = (−0.39, 0.60, 0.70). The largest voltage coefficient g of a plate with electrodes on its faces, which is d over the free crystal's permittivity, both along its normal, is 101 mV m/N, along (x, y, z) = (−0.22, 0.73, 0.65). The largest shear coefficient of any cut is 46.7 pC/N in size, with the field along (x, y, z) = (−0.49, 0.00, 0.87), and the shear in a plane that contains the field. The hydrostatic coefficient, which is the polarisation that an equal pressure on all sides gives, is 3.8 pC/N in size. For a field along the polar axis, in whichever sense gives the larger result, the least of the three principal strain coefficients is −3.1 pC/N.", "For comparison, the crystal was relaxed again and calculated wholly in PBEsol, with a U of 2.4 eV on V. Its volume there is 0.1% smaller. Its gap on the k-mesh is then 1.45 eV. That gives a largest longitudinal e of 1.96 C/m² and d of 47.9 pC/N, though a small error in the forces would change that d by more than a quarter. That relaxation, and any run in PBEsol with phonons or Berry phases, count in this record's times, but not in its values."]}, "run_times": {"this_property": ["r²SCAN+U finite-difference Γ-point phonons with their ground state (11 atoms, 120 k-points, spin-polarised): 6.2 min on 16 vCPUs (Intel Xeon).", "r²SCAN+U single point with Berry-phase polarisation, 43 runs (11 atoms, spin-polarised): from 11 s to 34 s (both of those: 6×6×6 k-mesh) on 16 vCPUs, summing to 16 min.", "HSE06 single point (11 atoms, 36 k-points, spin-polarised): 81 s on 16 vCPUs (AMD EPYC).", "HSE06 DFPT permittivity and Born charges with their ground state (11 atoms, 36 k-points, further k-points of its own for the field's response, spin-polarised): 2.3 min on 16 vCPUs (AMD EPYC).", "PBEsol+U single point, 5 runs (11 atoms, spin-polarised): from 5 s (48 k-points, light settings) to 49 s (324 k-points) on 4 vCPUs, summing to 88 s.", "PBEsol+U search for the lowest filling of the orbitals, 2 runs (11 atoms, 3×3×3 k-mesh, spin-polarised, light settings): 7 to 21 s each on 4 vCPUs.", "PBEsol+U relaxation (11 atoms, 75 k-points, spin-polarised, 7 steps): 40 s on 4 vCPUs (AMD EPYC).", "PBEsol+U single point with band energies, 3 runs (11 atoms, 324 k-points, spin-polarised): from 7 s (bands at 38 k-points) to 23 s (bands at 147 k-points) on 16 vCPUs (AMD EPYC), summing to 37 s.", "PBEsol+U DFPT Γ-point phonons, permittivity and Born charges with their ground state (11 atoms, 120 k-points, further k-points of its own for the field's response, spin-polarised): 51 s on 16 vCPUs (AMD EPYC).", "PBEsol+U single point with Berry-phase polarisation, 5 runs (11 atoms, 252 k-points, spin-polarised): 34 to 41 s each on 4 vCPUs (AMD EPYC), summing to 3.0 min.", "PBEsol+U single point with Berry-phase polarisation, 4 runs (11 atoms, 252 k-points, spin-polarised): 9 to 18 s each on 16 vCPUs, summing to 46 s.", "Together these used 7.8 vCPU-hours."]}}